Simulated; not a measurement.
{"formula": "Y2W3O12", "space_group": "Pbcn", "property": "dielectric response", "method": {"name": "r²SCAN perturbation theory, at 0 K", "program": "dft", "known_error": "In our tests against measurements, in r²SCAN, electronic permittivities under 5, in transition metals' compounds, were typically 10% off (4 crystals), and static ones under 20 were 4% off (85, mostly measured at room temperature)."}, "notes": ["The indices and the reflectance, at normal incidence, hold well below the gap and above the vibrations, and the polarisability is by Clausius and Mossotti's relation. A single permittivity is a mean over directions, and the single index and the reflectance follow from the mean electronic permittivity. The principal indices are listed lowest first, and the birefringence is their spread.", "Tensors have x along a and y in the plane of a and b, and a Born tensor is that of the atom at its site's listed position, with a row for each direction of the field. An element's sites are numbered in the structure's order.", "The listed frequencies are harmonic, at Γ and transverse, with each degenerate set given once. Stability away from Γ wasn't calculated.", "The values leave out spin–orbit coupling.", "The remaining notes are on the crystal's structure and ground state.", "A real form can lie above another if it is made at high pressure or temperature. DFT can also misrank two forms, as r²SCAN puts rutile above anatase, and hcp Co above bcc.", "In a wide-gap oxide of Ti, V, Nb, Ta, Mo or W, the gap in r²SCAN is typically 0 to 15% below the measured edge of absorption, by our tests."], "caution": "The crystal's structure or ground state is in some doubt; see the notes after the results.", "structure": {"cell": {"a": 14.05, "b": 10.05, "c": 10.158}, "sites": [["Y", "8d", 0.1179, 0.2508, 0.032], ["W", "4c", 0, 0.5256, 0.25], ["W", "8d", 0.143, 0.1085, 0.3844], ["O", "8d", 0.0329, 0.1802, 0.431], ["O", "8d", 0.0616, 0.3727, 0.8646], ["O", "8d", 0.0831, 0.4232, 0.1662], ["O", "8d", 0.139, 0.0658, 0.9121], ["O", "8d", 0.1627, 0.1394, 0.2145], ["O", "8d", 0.236, 0.18, 0.4794]], "relaxed_in": "r²SCAN", "starting_structure": "a calculated one from the Materials Project"}, "values": {"static_permittivity": 6.13, "electronic_permittivity": 2.65, "ionic_permittivity": 3.48, "refractive_index": 1.63, "principal_refractive_indices": [1.618, 1.632, 1.638], "birefringence": 0.02, "reflectance_below_the_gap": 0.057, "electronic_polarisability_Å3_per_formula_unit": 30.4, "static_permittivity_tensor": [[5.92, 0, 0], [0, 6.15, 0], [0, 0, 6.33]], "electronic_permittivity_tensor": [[2.62, 0, 0], [0, 2.68, 0], [0, 0, 2.66]], "born_charges_e": [{"site": "Y", "mean": 4.81, "tensor": [[4.71, -0.12, -0.44], [0.08, 4.89, 0.04], [-0.31, -0.46, 4.84]]}, {"site": "W1", "mean": 3.82, "tensor": [[3.23, 0, 0.18], [0, 4.15, 0], [0.17, 0, 4.08]]}, {"site": "W2", "mean": 3.89, "tensor": [[4.06, 0.16, 0.52], [-0.03, 3.84, -0.27], [0.11, -0.4, 3.77]]}, {"site": "O1", "mean": -1.68, "tensor": [[-3.06, 1.02, 0.62], [1.08, -1.15, -0.23], [0.53, -0.22, -0.82]]}, {"site": "O2", "mean": -1.82, "tensor": [[-1.24, 0.74, -0.85], [0.91, -1.82, 1.43], [-1.09, 1.46, -2.4]]}, {"site": "O3", "mean": -1.68, "tensor": [[-1.39, 0.88, 0.71], [1.04, -2.08, -1.1], [0.82, -1.04, -1.57]]}, {"site": "O4", "mean": -1.8, "tensor": [[-0.7, 0.33, 0.17], [0.19, -3.69, -0.99], [0.11, -1.03, -1.02]]}, {"site": "O5", "mean": -1.74, "tensor": [[-0.74, 0.15, -0.16], [0.06, -0.96, 0.85], [0.02, 0.88, -3.51]]}, {"site": "O6", "mean": -1.89, "tensor": [[-3.24, -1.16, -1.37], [-0.98, -1.1, -0.52], [-1.21, -0.59, -1.33]]}], "infrared_active_frequencies_cm-1": [35, 42, 49, 57, 60, 61, 62, 70, 75, 81, 83, 104, 114, 120, 131, 135, 138, 138, 140, 143, 161, 168, 173, 176, 176, 189, 193, 193, 216, 218, 220, 230, 231, 232, 278, 283, 288, 290, 291, 292, 300, 306, 307, 307, 311, 319, 324, 333, 333, 334, 338, 343, 346, 357, 360, 365, 832, 835, 836, 837, 838, 840, 841, 842, 844, 846, 847, 969, 983, 989, 1004, 1005, 1006, 1008], "permittivity_that_each_adds": [0.02, 0.09, 0.03, 0.01, 0.01, 0.01, 0.02, 0.0, 0.03, 0.04, 0.02, 0.01, 0.09, 0.03, 0.0, 0.08, 0.01, 0.11, 0.04, 0.0, 0.07, 0.04, 0.0, 0.08, 0.01, 0.08, 0.04, 0.08, 0.01, 0.46, 0.07, 0.07, 0.34, 0.34, 0.02, 0.06, 0.05, 0.0, 0.01, 0.01, 0.0, 0.07, 0.02, 0.01, 0.0, 0.02, 0.0, 0.0, 0.02, 0.01, 0.0, 0.0, 0.02, 0.03, 0.0, 0.0, 0.14, 0.03, 0.24, 0.06, 0.14, 0.08, 0.04, 0.0, 0.01, 0.03, 0.0, 0.01, 0.0, 0.0, 0.0, 0.0, 0.0, 0.0], "other_optical_frequencies_cm-1": [30, 32, 36, 38, 42, 42, 42, 43, 52, 53, 57, 57, 60, 62, 66, 68, 68, 69, 70, 72, 72, 75, 77, 79, 80, 87, 92, 93, 101, 108, 108, 109, 117, 120, 127, 131, 143, 151, 168, 173, 177, 179, 181, 186, 190, 190, 192, 201, 207, 209, 209, 218, 219, 221, 228, 230, 231, 234, 236, 282, 286, 287, 291, 292, 294, 295, 300, 301, 302, 305, 309, 310, 311, 313, 315, 316, 323, 323, 324, 326, 328, 329, 329, 331, 335, 335, 336, 338, 341, 343, 346, 349, 353, 354, 357, 363, 365, 834, 835, 836, 836, 838, 838, 838, 839, 840, 841, 842, 843, 844, 845, 845, 846, 847, 849, 949, 968, 974, 982, 1003, 1004, 1005, 1005, 1010, 1012, 1015, 1019], "highest_polar_longitudinal_frequency_cm-1": 1008}, "ground_state": {"method": "r²SCAN", "program": "dft", "energy_above_hull_meV_per_atom": 17, "magnetic_order": "none"}, "notes_on_the_results": {"notes": ["Of the 3.48 that the ions add to the mean permittivity, 0.46 comes from the vibration at 218 cm⁻¹ (kinetic energy 61% Y, 22% O and 16% W), 0.34 from that at 232 cm⁻¹ (44% Y, 40% O and 16% W) and 0.34 from that at 231 cm⁻¹ (60% Y and 30% O). The lowest vibration that adds 0.1 or more is at 138 cm⁻¹ (77% O, 12% W and 11% Y), and adds 0.11. The polar vibrations' mean frequency, weighted by what each adds and taken over inverse squares, is 146 cm⁻¹. That leaves out those under 42 cm⁻¹, which together add only 0.02.", "The lowest optical vibration's kinetic energy is 53% O and 44% W, and the highest one's 100% O.", "The structure's symmetry forbids piezoelectricity.", "The remaining notes are on the crystal's structure and ground state.", "The crystal lies 17 meV per atom above another structure of this formula, one built by analogy in space group C2/c."]}, "run_times": {"this_property": ["r²SCAN DFPT Γ-point phonons, permittivity and Born charges with their ground state (68 atoms, 8 k-points, further k-points of its own for the field's response): 7.8 min on 16 vCPUs (AMD EPYC)."]}}